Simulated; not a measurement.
{"formula": "Sc2ZrRu3Si3", "space_group": "Amm2", "property": "magnetic ground state among collinear orders", "method": {"name": "r²SCAN", "program": "dft", "known_error": "On metals with no moment on V to Ni or in an f shell in our tests, it told rightly whether a magnet has a net moment or is an antiferromagnet in 4 of 7, gave moments to 7 of 18 that have no magnetic order, and made weak magnets' moments several times too large. Its competing phases and elements may have used one too. Put on one zero, their energies agreed within 0.13 meV per atom in nine of ten, but about one magnetic run in fifty ended in another state."}, "notes": ["The moments are spins alone, and a site's is that within a sphere whose radius is about 0.4 of its atom's shortest bond.", "A label such as Ru1 counts that element's sites, in the structure's order.", "The polarisation is averaged over about 0.1 eV."], "caution": "Some of these results are doubtful; see the notes after them.", "structure": {"cell": {"a": 3.458, "b": 11.811, "c": 6.851}, "sites": [["Sc", "4d", 0, 0.2022, 0], ["Zr", "2a", 0, 0, 0.3883], ["Ru", "2b", 0.5, 0, 0.0448], ["Ru", "4e", 0.5, 0.1236, 0.6706], ["Si", "2a", 0, 0, 0.7968], ["Si", "4e", 0.5, 0.1691, 0.2958]], "relaxed_in": "r²SCAN", "starting_structure": "a calculated one from the Open Quantum Materials Database"}, "values": {"magnetic_order": "ferrimagnetic", "kind_of_order_is_decided_in_this_method": false, "net_moment_μB_per_formula_unit": 0.06, "magnetisation_T": 0.005, "site_moments_μB": {"Ru1": -0.19, "Ru2": 0.13}, "spin_polarisation_at_fermi_level_percent": 7, "list_of_orders": [{"order": "parallel spins (0.1 μB on Ru)", "energy_meV_per_magnetic_atom": -1.7}, {"order": "spins opposed in none of the Ru2–Ru2 pairs at 2.92 Å, none of the Ru1–Ru2 pairs at 2.95 Å and 3/4 at 4.53 Å", "energy_meV_per_magnetic_atom": -1.4}, {"order": "parallel spins on Ru1 with Ru2 opposed", "energy_meV_per_magnetic_atom": 0}, {"order": "spins opposed in all of the Ru2–Ru2 pairs at 2.92 Å, half of the Ru1–Ru2 pairs at 2.95 Å and half at 4.53 Å", "energy_meV_per_magnetic_atom": 0.1}]}, "ground_state": {"method": "r²SCAN", "program": "dft", "energy_above_hull_meV_per_atom": 2}, "notes_on_the_results": {"notes": ["By their coarse meshes of k-points, the list's energies can be several meV off.", "The magnetic order is undecided, since the lowest states are too close to rank with confidence. The values are for one of them. Spins are parallel out to 2.92 Å, and opposed in all of the Ru1–Ru2 pairs at 2.95 Å and in none of the Ru1–Ru1 pairs at 3.46 Å. DFT often gives a metal weak moments that the real one lacks, so this one's may not be real.", "No state is clearly lower than this one, of those found from eight collinear starts. The list's distances and energies, per Ru, are from rougher runs with fewer k-points, on the structure relaxed from parallel spins. With the full k-points, and relaxed only where that promised a gain, the best other state whose large spins aren't parallel (spins opposed in none of the Ru2–Ru2 pairs at 2.92 Å, all of Ru1–Ru2 at 2.95 Å and 1/4 at 4.53 Å) lies 0.2 meV per Ru higher. The list leaves out the state without moments, which lies at +3.4. One rougher run, whose opposed spins are slight within the atomic spheres, ended 1.5 meV per Ru below parallel spins, and isn't counted among the other states."]}}